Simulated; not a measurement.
{"material": "amorphous SiO₂/largely crystalline HfO₂ with an oxide layer of 75% Sn and 25% Mo", "family": "dipole layers between amorphous silica and largely crystalline hafnia", "design": {"dopant": "Sn", "codopant": "Mo", "share": 25}, "added_cations_1e14_per_cm2": {"Mo": 1.81, "Sn": 5.44}, "method": "Learned potentials made this structure. NEP89 quenched the two films, and PET-MAD relaxed them, and then, with every mass set to 25 u, melted the middle of the stack at 5000 K, held it at 3200 K for 4.5 ps, cooled it to 1400 K in 9 ps and then to 100 K, and relaxed it. r²SCAN at 500 eV (PAW, Γ point, dipole correction) then relaxed it for up to 12 steps, towards 0.12 eV/Å. Atoms tagged 0 stayed where the potentials put them, and those tagged 2 moved as one body. The undoped stacks' and crystalline oxides' values were calculated beforehand in the DFT code, with the same PAW files. A threshold shift is the vacuum step of a blank, which is the same stack with a layer of HfO₂, less this stack's.", "check_against_measurements": "This method missed its check: for six elements, differences between mean shifts were 0.32 V off, where 0.25 was allowed and predicting no change gives 0.44. That supports a large change's direction, and not its size. The other quantities are unchecked. No measured shift was compared for Mo. No measured shift was compared for Sn.", "limits": "There is no silicon channel, gate metal or fixed charge, and the layer was put at the interface by hand. The potentials have no explicit long-range electrostatics. PET-MAD's energies favour large dipoles more than r²SCAN's do, so it probably exaggerates differences between layers. The slab's free faces can set its gap. The melt's height is fixed by an assumed volume for each oxide, which the added thickness mostly repeats.", "note": "This is one small glass. Its step scatters from glass to glass by 0.6 to 1.2 V, depending on the layer, so only the mean of many is a prediction. A state's shares are as the DFT code divides it among the atoms, and another division would give other shares.", "zero_of_the_shifts": "The blank only adds HfO₂ to HfO₂, which should shift nothing, yet its vacuum step lies 0.26 ± 0.05 V from that of the stack with no layer, for an unknown cause. So the zero of these shifts is unsure by about that much, and those from the blank were mostly more negative than the measured ones. This layer's mean shift is negative from the blank and positive from the stack with no layer, so the calculation doesn't show which way it moves a threshold.", "threshold_shift_of_all_cells_V": {"mean": -0.128, "standard_error": 0.074, "cells": 120, "mean_from_the_stack_with_no_layer": 0.146}, "r2SCAN": {"vacuum_step_hafnia_less_silica_eV": -2.313, "slab_gap_eV": 2.079, "highest_filled_state_shares": {"O": 0.97, "Si": 0.02, "Hf": 0.0, "Mo": 0.0, "Sn": 0.01}, "lowest_empty_state_shares": {"O": 0.4, "Si": 0.01, "Hf": 0.01, "Mo": 0.54, "Sn": 0.03}, "threshold_shift_V": 1.018, "largest_force_left_eV_per_angstrom": 0.105, "dopants": {"Mo": {"effective_coordination_number": 4.13, "oxygen_bond_angstrom": 1.797, "share_of_its_oxygens_on_Si": 0.11, "share_of_its_oxygens_on_Hf": 0.56}, "Sn": {"effective_coordination_number": 5.02, "oxygen_bond_angstrom": 2.036, "share_of_its_oxygens_on_Si": 0.38, "share_of_its_oxygens_on_Hf": 0.42}}, "Si_O_Si_bridges": 43, "oxygens_on_one_Si": 10, "O_O_bonds": 0}, "structure_from_the_learned_potentials": {"cell_angstrom": [10.5, 10.5, 30.0], "elements": "O O Si O O O O Si O O O Si O O O Si O Si Si O O O O O O O Si O Si Si O O O Si O O Si O Si O Si O O O O Si O O Si O Si O O O O Si O O Si O O Si Si O O Si Si O Si Si O O O O Hf O O O O O O O O O Hf Hf O Hf Hf O O Hf O Hf O O O Hf O Hf Hf O O O O O O Hf Hf O O O Hf Hf O O Hf O Hf O O Hf O O O Hf O O O O Hf Hf O Hf O O O Hf O O O O Hf Hf O O O O O Mo O Sn O Sn O O Mo O Sn O Sn O O Sn O O O Sn O O", "tags": "10001001100001100100101100100110101011111001100111110011100001001111001122121112221222121112211211212121222122111212121122221221111222112111212111111111111111111111111111", "positions_angstrom": [[6.428, 9.047, 10.158], [10.329, 9.98, 5.706], [3.38, 1.358, 6.409], [6.757, 5.049, 8.603], [0.511, 9.446, 10.38], [6.169, 8.656, 5.905], [4.841, 9.188, 8.088], [3.523, 8.913, 11.965], [7.07, 3.521, 13.905], [3.032, 5.545, 5.48], [8.821, 7.913, 5.782], [7.364, 7.682, 6.449], [7.902, 3.769, 6.634], [5.18, 5.881, 13.313], [3.324, 2.151, 10.758], [0.332, 0.782, 6.524], [10.494, 8.426, 7.814], [4.233, 2.075, 9.395], [10.331, 9.633, 8.903], [9.469, 2.91, 8.63], [8.477, 7.396, 10.424], [4.723, 3.605, 9.23], [5.3, 5.834, 10.637], [5.368, 0.916, 9.596], [10.488, 4.592, 6.926], [1.016, 7.548, 5.515], [10.061, 3.753, 9.916], [3.54, 8.05, 6.143], [9.413, 3.357, 7.069], [4.327, 5.918, 11.958], [2.42, 2.534, 13.257], [0.295, 0.471, 8.127], [0.046, 2.892, 11.187], [10.304, 8.426, 6.184], [6.485, 6.605, 15.9], [1.853, 0.997, 6.088], [0.542, 9.671, 12.03], [8.57, 6.121, 12.77], [5.658, 10.485, 13.643], [8.26, 2.172, 12.147], [3.413, 3.096, 12.079], [9.912, 2.078, 6.202], [6.963, 6.157, 6.145], [6.482, 3.543, 11.078], [0.871, 4.566, 9.382], [3.625, 4.202, 6.247], [1.872, 6.428, 7.646], [10.246, 8.661, 13.023], [7.777, 8.48, 9.483], [3.867, 9.468, 10.493], [5.899, 4.513, 9.9], [2.123, 9.546, 12.431], [3.558, 1.579, 8.016], [3.666, 2.724, 5.557], [6.208, 1.043, 12.608], [5.134, 9.8, 9.56], [4.637, 9.935, 18.908], [4.324, 0.111, 5.942], [2.386, 6.914, 6.162], [5.187, 4.408, 6.614], [7.48, 7.823, 8.048], [9.151, 6.17, 11.229], [4.714, 9.126, 6.486], [2.556, 3.998, 7.47], [0.248, 6.329, 11.552], [9.829, 2.124, 12.446], [6.702, 2.651, 12.455], [3.26, 4.68, 11.794], [6.7, 4.818, 6.991], [1.29, 4.928, 7.882], [8.924, 4.824, 10.354], [8.744, 9.752, 9.231], [6.34, 5.734, 24.455], [1.09, 8.488, 22.695], [2.878, 3.357, 19.175], [1.082, 5.76, 22.503], [1.167, 2.289, 18.892], [10.051, 2.835, 13.914], [8.133, 2.237, 18.808], [4.594, 8.49, 22.683], [4.593, 0.514, 22.498], [6.341, 0.484, 24.451], [9.235, 5.444, 15.383], [2.838, 5.735, 24.449], [9.843, 9.608, 22.992], [8.089, 1.771, 24.088], [2.946, 1.991, 20.586], [8.089, 7.02, 24.085], [1.083, 0.652, 20.302], [6.325, 7.171, 20.651], [4.642, 2.008, 18.54], [4.59, 1.772, 24.081], [4.589, 3.238, 22.692], [4.509, 0.715, 20.46], [9.866, 4.641, 20.735], [9.84, 8.172, 24.52], [2.794, 4.614, 20.814], [8.157, 0.8, 20.402], [6.338, 8.175, 24.507], [4.678, 5.945, 20.374], [4.59, 7.024, 24.076], [1.252, 7.748, 18.863], [6.338, 2.925, 24.516], [6.308, 1.896, 20.542], [1.086, 3.235, 22.692], [9.837, 5.73, 24.455], [8.096, 8.484, 22.694], [9.786, 8.701, 18.908], [9.835, 4.354, 22.985], [9.837, 2.923, 24.512], [2.912, 1.605, 16.41], [1.174, 4.84, 18.723], [8.088, 6.063, 20.395], [2.837, 4.356, 22.985], [8.225, 1.355, 15.842], [2.844, 8.174, 24.506], [1.085, 6.089, 20.359], [9.844, 0.482, 24.464], [9.908, 3.312, 19.068], [2.974, 7.022, 20.181], [2.838, 2.924, 24.512], [2.843, 9.607, 22.981], [8.096, 0.509, 22.507], [4.591, 5.76, 22.499], [4.345, 4.025, 15.649], [1.088, 1.771, 24.084], [2.845, 0.483, 24.449], [0.53, 10.183, 18.661], [6.308, 9.868, 20.878], [9.895, 6.786, 17.476], [6.388, 3.304, 19.113], [6.34, 4.356, 22.986], [8.087, 3.231, 22.692], [1.087, 7.022, 24.084], [9.871, 1.886, 20.594], [8.039, 9.875, 18.966], [8.088, 5.759, 22.503], [0.561, 5.487, 16.602], [6.433, 4.576, 20.791], [2.791, 9.994, 20.868], [1.086, 0.513, 22.503], [10.088, 3.661, 16.939], [6.347, 9.607, 22.981], [6.311, 8.705, 19.228], [4.844, 2.963, 12.943], [4.944, 0.738, 14.96], [4.673, 9.397, 13.03], [10.455, 0.631, 12.41], [4.777, 7.321, 18.599], [2.969, 7.693, 18.175], [8.063, 4.8, 18.786], [4.275, 0.382, 17.134], [1.144, 6.25, 14.86], [7.993, 6.005, 17.016], [7.763, 7.371, 18.606], [4.65, 4.534, 18.926], [7.672, 10.195, 15.957], [6.219, 9.976, 17.031], [8.754, 3.401, 15.285], [3.49, 7.304, 11.936], [3.694, 2.421, 14.757], [3.115, 9.093, 17.08], [8.943, 9.175, 16.491], [5.901, 4.974, 14.886], [9.806, 7.179, 20.376], [6.991, 9.721, 14.336], [2.626, 6.36, 17.123], [10.365, 6.728, 13.482], [9.824, 9.821, 20.841], [7.173, 4.072, 16.46]]}, "structure_after_r2SCAN": {"cell_angstrom": [10.5, 10.5, 30.0], "elements": "O O Si O O O O Si O O O Si O O O Si O Si Si O O O O O O O Si O Si Si O O O Si O O Si O Si O Si O O O O Si O O Si O Si O O O O Si O O Si O O Si Si O O Si Si O Si Si O O O O Hf O O O O O O O O O Hf Hf O Hf Hf O O Hf O Hf O O O Hf O Hf Hf O O O O O O Hf Hf O O O Hf Hf O O Hf O Hf O O Hf O O O Hf O O O O Hf Hf O Hf O O O Hf O O O O Hf Hf O O O O O Mo O Sn O Sn O O Mo O Sn O Sn O O Sn O O O Sn O O", "tags": "10001001100001100100101100100110101011111001100111110011100001001111001122121112221222121112211211212121222122111212121122221221111222112111212111111111111111111111111111", "positions_angstrom": [[6.421, 9.079, 10.158], [10.329, 9.98, 5.706], [3.38, 1.358, 6.409], [6.757, 5.049, 8.603], [0.549, 9.394, 10.347], [6.169, 8.656, 5.905], [4.841, 9.188, 8.088], [3.531, 8.909, 11.904], [7.083, 3.444, 13.769], [3.032, 5.545, 5.48], [8.821, 7.913, 5.782], [7.364, 7.682, 6.449], [7.902, 3.769, 6.634], [5.07, 5.846, 13.272], [3.26, 2.143, 10.691], [0.332, 0.782, 6.524], [10.494, 8.426, 7.814], [4.227, 2.078, 9.375], [10.331, 9.633, 8.903], [9.469, 2.91, 8.63], [8.421, 7.397, 10.386], [4.723, 3.605, 9.23], [5.29, 5.829, 10.617], [5.377, 0.937, 9.583], [10.488, 4.592, 6.926], [1.016, 7.548, 5.515], [10.078, 3.755, 9.879], [3.54, 8.05, 6.143], [9.413, 3.357, 7.069], [4.265, 5.913, 11.888], [2.326, 2.582, 13.166], [0.295, 0.471, 8.127], [0.099, 2.875, 11.119], [10.304, 8.426, 6.184], [6.636, 6.502, 15.608], [1.853, 0.997, 6.088], [0.583, 9.629, 11.978], [8.605, 6.107, 12.67], [5.754, 10.465, 13.429], [8.31, 2.076, 12.024], [3.32, 3.122, 11.98], [9.912, 2.078, 6.202], [6.963, 6.157, 6.145], [6.524, 3.555, 11.018], [0.886, 4.574, 9.381], [3.625, 4.202, 6.247], [1.872, 6.428, 7.646], [10.283, 8.644, 12.993], [7.76, 8.509, 9.464], [3.851, 9.507, 10.452], [5.892, 4.523, 9.871], [2.154, 9.547, 12.42], [3.558, 1.579, 8.016], [3.666, 2.724, 5.557], [6.156, 1.071, 12.381], [5.134, 9.825, 9.537], [4.799, 9.852, 18.478], [4.324, 0.111, 5.942], [2.386, 6.914, 6.162], [5.187, 4.408, 6.614], [7.48, 7.823, 8.048], [9.137, 6.172, 11.118], [4.714, 9.126, 6.486], [2.556, 3.998, 7.47], [0.241, 6.372, 11.364], [9.882, 2.064, 12.328], [6.788, 2.61, 12.308], [3.186, 4.7, 11.678], [6.7, 4.818, 6.991], [1.29, 4.928, 7.882], [8.915, 4.797, 10.306], [8.749, 9.768, 9.247], [6.628, 5.755, 23.941], [1.378, 8.509, 22.181], [3.169, 3.355, 18.645], [1.37, 5.781, 21.989], [1.442, 2.295, 18.468], [10.093, 2.767, 13.778], [8.451, 2.255, 18.348], [4.882, 8.511, 22.169], [4.881, 0.536, 21.984], [6.628, 0.505, 23.937], [9.362, 5.339, 15.094], [3.126, 5.756, 23.935], [10.131, 9.629, 22.478], [8.376, 1.792, 23.574], [3.291, 2.024, 20.063], [8.377, 7.041, 23.571], [1.36, 0.646, 19.8], [6.593, 7.193, 20.162], [4.972, 1.934, 17.984], [4.878, 1.794, 23.568], [4.877, 3.259, 22.178], [4.816, 0.737, 19.957], [10.169, 4.67, 20.286], [10.128, 8.194, 24.006], [3.087, 4.63, 20.296], [8.418, 0.809, 19.878], [6.626, 8.196, 23.993], [4.97, 5.927, 19.859], [4.878, 7.046, 23.562], [1.552, 7.768, 18.392], [6.626, 2.946, 24.002], [6.586, 1.909, 19.995], [1.374, 3.256, 22.178], [10.125, 5.752, 23.941], [8.384, 8.506, 22.181], [10.085, 8.708, 18.39], [10.123, 4.376, 22.471], [10.125, 2.944, 23.999], [2.968, 1.482, 16.167], [1.452, 4.834, 18.255], [8.365, 6.104, 19.933], [3.124, 4.377, 22.471], [8.321, 1.271, 15.647], [3.131, 8.195, 23.992], [1.383, 6.122, 19.868], [10.131, 0.503, 23.95], [10.198, 3.31, 18.678], [3.278, 7.042, 19.694], [3.125, 2.945, 23.998], [3.131, 9.628, 22.467], [8.384, 0.53, 21.993], [4.879, 5.781, 21.986], [4.34, 3.954, 15.562], [1.376, 1.792, 23.57], [3.132, 0.504, 23.935], [0.822, 10.188, 18.141], [6.616, 9.889, 20.352], [10.179, 6.795, 17.021], [6.693, 3.325, 18.524], [6.628, 4.377, 22.472], [8.374, 3.252, 22.178], [1.375, 7.043, 23.57], [10.143, 1.874, 20.156], [8.306, 9.918, 18.384], [8.375, 5.78, 21.989], [0.802, 5.415, 16.232], [6.732, 4.597, 20.264], [3.057, 10.022, 20.38], [1.373, 0.534, 21.989], [10.304, 3.598, 16.579], [6.634, 9.628, 22.467], [6.556, 8.709, 18.717], [4.753, 2.973, 12.85], [5.109, 0.749, 14.765], [4.725, 9.362, 12.939], [10.485, 0.581, 12.326], [5.072, 7.255, 18.084], [3.264, 7.665, 17.685], [8.41, 4.843, 18.339], [4.452, 0.297, 16.72], [1.335, 6.109, 14.472], [8.231, 6.035, 16.638], [8.045, 7.41, 18.145], [4.937, 4.503, 18.426], [7.88, 10.072, 15.638], [6.398, 9.706, 16.624], [8.813, 3.301, 15.13], [3.457, 7.309, 11.858], [3.691, 2.392, 14.57], [3.387, 9.024, 16.521], [9.204, 9.044, 15.99], [5.89, 4.874, 14.739], [10.093, 7.193, 19.878], [7.155, 9.744, 13.996], [2.881, 6.311, 16.675], [10.422, 6.699, 13.295], [10.096, 9.821, 20.312], [7.226, 3.944, 16.318]]}, "run_times": ["melt and quench of 2 cells with the learned potential PET-MAD, 64 runs (170 atoms): 3,435 to 5,877 s each on 4 vCPUs (AMD EPYC, Intel Xeon).", "r²SCAN relaxation, 128 runs (170 atoms): 149 to 1,060 s each on 16 vCPUs (AMD EPYC, Intel Xeon).", "HSE06 single point, 3 runs (170 atoms): 478 to 799 s each on 16 vCPUs (AMD EPYC, Intel Xeon)."]}